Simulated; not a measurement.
{"formula": "W2O5", "space_group": "P2/m", "property": "band gap", "method": {"name": "HSE06, without phonons or spin–orbit coupling", "program": "dft", "known_error": "In our tests HSE06 left no gap in two magnets that are measured to have one of about 1 eV or more."}, "notes": ["The calculation keeps the crystal's symmetry, so it could miss a gap that needs orbitals or charges to order, or atoms to pair.", "Spin–orbit coupling, which is left out, can open a gap in a partly filled 4d or 5d shell.", "An atomic sphere holds only a third to three quarters of a 4d or 5d ion's spin.", "The remaining notes are on the crystal's structure and ground state.", "The magnetic orders were compared without spin–orbit coupling, which is strong on W, and can change which is lowest.", "r²SCAN+U can choose the wrong magnetic order, or give one to a crystal that really has none.", "A U can give moments to a compound with one d electron that really has none, as it does the metal SrVO₃, and VO₂, whose ions really pair.", "With a U, an order of the d orbitals can distort a crystal far more than it really does."], "caution": "The crystal's structure or ground state is in some doubt; see the notes after the results.", "structure": {"cell": {"a": 6.686, "b": 3.794, "c": 7.784, "beta": 107.44}, "sites": [["W", "2m", 0.1946, 0, 0.177], ["W", "2m", 0.2122, 0, 0.6771], ["O", "2m", 0.1314, 0, 0.4154], ["O", "2m", 0.1305, 0, 0.9009], ["O", "2m", 0.4929, 0, 0.7493], ["O", "2n", 0.1972, 0.5, 0.1762], ["O", "2n", 0.1998, 0.5, 0.6755]], "relaxed_in": "r²SCAN+U (U = 3 eV on W)", "starting_structure": "a calculated one from the Alexandria database"}, "values": {"band_gap_eV": 0.0, "sizes_of_the_largest_moments_within_atomic_spheres_μB": {"W": 0.46}}, "ground_state": {"method": "r²SCAN+U", "program": "dft", "energy_above_hull_meV_per_atom": 46, "band_gap_eV": 0.0, "band_gap_with_spin_orbit_eV": 0.0, "magnetic_order": "antiferromagnetic"}, "notes_on_the_results": {"notes": ["The remaining notes are on the crystal's structure and ground state.", "The crystal's relaxation began in space group Cmm2 with 7 atoms in the primitive cell, and didn't keep that symmetry.", "One compound that might be among its lowest competing phases, W₈O₂₁ (from the Materials Project, space group Pbam, with 116 atoms in its primitive cell), went uncalculated, so the energy above the hull may be too low.", "A U works against bonds between atoms of Mo or W, and favours moments in their place. In this crystal, atoms of Mo or W have moments, and their polyhedra share edges or faces. Not all such neighbours really bond. But if these do, their moments, their couplings and the gap may be false, and a form with shorter bonds may be more stable. An oxide may also seem much more stable than it is: of 36 with such moments, the U lowered the energy above the hull in 28, and by over 100 meV per atom in 11.", "The crystal comes out as a metal with its U, which suits insulators: a U favours moments, and an order of charges or orbitals that would open a gap can be missed."]}, "run_times": {"this_property": ["HSE06 single point with band energies, 2 runs (28 atoms, 40 k-points, bands at 10 k-points, spin-polarised): 82 to 83 s each on 32 vCPUs (AMD EPYC).", "PBEsol+U single point, 2 runs (28 atoms, 8 k-points, spin-polarised): 7 to 13 s each on 4 vCPUs (Intel Xeon).", "PBEsol+U search for the lowest filling of the orbitals (28 atoms, 8 k-points, spin-polarised, light settings): 2.9 min on 4 vCPUs (Intel Xeon Platinum 8488C).", "Together these used 1.7 vCPU-hours."]}}